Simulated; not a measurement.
{"formula": "AgCu2InS4", "space_group": "I-42m", "property": "band gap", "method": {"name": "HSE06, without phonons or spin–orbit coupling", "program": "dft", "known_error": "In our tests HSE06 closed several narrow gaps, of up to 0.3 eV, and an optical one of 0.75 eV. A zero can also be false where the real crystal has a lower symmetry."}, "notes": ["The calculation keeps the crystal's symmetry, so it could miss a gap that needs orbitals or charges to order, or atoms to pair."], "values": {"band_gap_eV": 0.0, "band_gap_with_spin_orbit_eV": null}, "structure": {"cell": {"a": 5.475, "c": 10.964}, "sites": [["Ag", "2a", 0, 0, 0], ["Cu", "4d", 0, 0.5, 0.25], ["In", "2b", 0, 0, 0.5], ["S", "8i", 0.2497, 0.2497, 0.1412]], "relaxed_in": "r²SCAN", "starting_structure": "a calculated one from the Alexandria database"}, "ground_state": {"method": "r²SCAN", "program": "dft", "energy_above_hull_meV_per_atom": 52, "band_gap_eV": 0.0, "magnetic_order": "none"}, "notes_on_the_results": {"notes": ["HSE06 with spin–orbit coupling wasn't run, since so plain a metal would have no gap with it either."]}, "run_times": {"this_property": ["HSE06 single point with band energies (8 atoms, 5×5×5 k-mesh, bands at 7 k-points): 33 s on 16 vCPUs (AMD EPYC).", "HSE06 single point (8 atoms, 5×5×5 k-mesh): 23 s on 16 vCPUs (AMD EPYC).", "Together these used 15 vCPU-minutes."]}}